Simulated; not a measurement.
{"molecule": "Se(iPr)2", "what": "The cross section and rate for the ionisation of diisopropylselenium by electrons, with its polarisability, in the gas", "formula": "C6H14Se", "ligands": {"iPr": "isopropyl"}, "about": "Each species is calculated as one molecule in vacuum, in its lowest form found. Molecules are chosen to fill series, and some have never been made.", "series": ["The ions of M(iPr)2, in the gas", "The ions of Se(iPr)X, in the gas", "The ions of SeX2, in the gas", "The ions of SeH₂₋ₙ(iPr)ₙ, in the gas", "The ions of SeMe₂₋ₙ(iPr)ₙ, in the gas", "The ions of Se(iPr)₂₋ₙClₙ, in the gas"], "method": {"structure": "The lowest form found of the neutral, a singlet, from starts that the learned potential OrbMol-v2 proposed. It was relaxed in ωB97X-D3(BJ), in PySCF.", "cross_section": "The binary-encounter-Bethe (BEB) model of Kim and Rudd (Phys. Rev. A 50, 3954), a formula with no fitted constant, on the binding and kinetic energies of Hartree–Fock orbitals from PySCF 2.15.1. Those are in def2-TZVP. The level with the largest share (95%) of the orbital that ωB97X-D3(BJ)'s ion lacks is moved to ωB97M-V's vertical ionisation energy, as is any that lies above that, and the others keep Hartree–Fock's energies, which are often too deep. The rates depend strongly on those levels, so they're rougher than the peak. It's the total over all the ions that a collision gives, but leaves out excitation followed by autoionisation. Orbitals of like energies are listed together. Atoms beyond Ne have that basis uncontracted, and SBKJC core potentials, after Huo and Kim (Chem. Phys. Lett. 319, 576). Ionisation from those cores is left out.", "on_G₀W₀'s_levels": "The same sum, on ωB97X-D3(BJ)'s orbitals in that basis, with their binding energies from PySCF's G₀W₀ (density-fitted, by analytic continuation), and with no level moved. Each estimates a band of the photoelectron spectrum, without spin–orbit coupling, though beyond about 20 eV a real band often breaks up into satellites. Levels that DFT puts deeper than 40 eV only keep DFT's energies, and are marked so. A level's make-up is Löwdin's, in the free atoms' orbitals.", "dipole_and_polarisability": "ωB97M-V without its VV10 term, in PySCF, with all electrons in x2c-TZVPPall and diffuse functions. The polarisability is the electronic part alone, from the dipole in small static fields."}, "checks_against_measurements": ["On 13 measured peak cross sections of main-group molecules (etchants, CO2 and halides of Si, Ga, Ge and Sn), BEB on Hartree–Fock's levels is off by a mean of 1.54 Å² (20.6%), and it misses the limits that were set beforehand (20% in values, 50% in their differences, and 85% of those with the right sign). Its mean signed error is -9.8%, and its largest is 3.71 Å². Its differences between related molecules are 38% off, and 10 of the 11 that are clearly not zero have the right sign. On those 13, BEB on G₀W₀'s levels is off by 22.7%, and misses the limits too. On 7 more (alcohols, oxides of nitrogen and C2H2), which are too few to judge, the two are off by 12.5% and 20.6%, or 16.1% and 19.5% with a rough value for SiMe4.", "The rates, and the cross sections away from the peak, aren't checked.", "On 240 measured photoelectron bands up to 20 eV, of 50 small closed-shell molecules with no metal (matched in order), G₀W₀ is off by a mean of 0.24 eV (1.6%) and at most 1.0 eV, which passes the limit of 3% that was set beforehand. On 58 measured first bands of closed shells, many with heavy atoms, G₀W₀ is off by a mean of 0.15 eV (1.3%) and at most 0.5 eV, which passes the limit of 3% that was set beforehand. Radicals' aren't checked.", "On 16 measured polarisabilities (of hydrides, halides, three metallocenes and OsO4), ωB97M-V is off by a mean of 0.31 Å³ (3.6%), which passes the limit of 6% that was set beforehand, as do its trends. It had no case like this one, so this counts as unchecked."], "vertical_ionisation_energy_eV": {"ωB97M-V": 7.92, "PBE0-D3(BJ)": 7.82, "r²SCAN-D4": 7.82, "B2GP-PLYP-D3(BJ)": 7.91, "CCSD(T)": 8.02}, "Hartree–Fock_orbitals_[binding_eV,kinetic_eV,electrons]": [[8.4, 17.9, 2, "moved to the ionisation energy"], [10.6, 23.5, 2], [11.3, 29.8, 2], [13.3, 31.1, 4], [13.5, 31.7, 4], [14.7, 26.9, 4], [15.2, 28.1, 4], [15.8, 25.2, 2], [16.3, 25.3, 2], [17.1, 24.3, 4], [20.2, 29.0, 2], [21.6, 33.3, 2], [24.5, 22.0, 2], [25.4, 34.9, 4], [28.9, 35.0, 2], [29.7, 30.2, 2], [305.7, 435.9, 12]], "BEB_cross_section_Å²": {"8 eV": 0.0237, "10 eV": 0.679, "12 eV": 1.52, "15 eV": 3.38, "20 eV": 7.88, "30 eV": 14.4, "50 eV": 19.6, "70 eV": 20.5, "100 eV": 19.7, "200 eV": 15.3, "500 eV": 8.82, "1000 eV": 5.31}, "its_peak": {"eV": 70, "Å²": 20.5}, "BEB_rate_coefficient_for_Maxwellian_electrons_m³_per_s": {"kT = 2 eV": {"value": 8.7e-16, "with_the_methods'_highest_and_lowest_ionisation_energies": [8.3e-16, 9.2e-16]}, "kT = 3 eV": {"value": 5.4e-15, "with_the_methods'_highest_and_lowest_ionisation_energies": [5.3e-15, 5.6e-15]}, "kT = 5 eV": {"value": 3.1e-14, "with_the_methods'_highest_and_lowest_ionisation_energies": [3e-14, 3.1e-14]}, "kT = 10 eV": {"value": 1.5e-13, "with_the_methods'_highest_and_lowest_ionisation_energies": [1.5e-13, 1.5e-13]}}, "on_G₀W₀'s_levels": {"G₀W₀_levels_[binding_eV,kinetic_eV,electrons,make-up]": [[8.0, 18.5, 2, "92% Se 4p"], [10.2, 24.6, 2, "52% Se 4p, 29% C 2p"], [10.8, 30.6, 2, "52% C 2p, 27% Se 4p"], [12.5, 32.0, 6, "64% C 2p, 33% H 1s"], [12.6, 31.4, 2, "64% C 2p, 34% H 1s"], [13.9, 28.2, 6, "63% C 2p, 33% H 1s"], [14.3, 27.8, 2, "63% C 2p, 29% H 1s"], [14.7, 25.6, 2, "59% C 2p, 26% H 1s"], [15.2, 26.0, 2, "66% C 2p, 25% H 1s"], [15.8, 26.0, 2, "68% C 2p, 26% H 1s"], [16.0, 23.2, 2, "66% C 2p, 22% H 1s"], [18.2, 30.6, 2, "35% C 2p, 27% H 1s"], [19.4, 34.2, 2, "34% C 2s, 32% H 1s"], [21.4, 23.0, 2, "40% Se 4s, 26% C 2p"], [22.5, 35.6, 4, "48% C 2s, 32% H 1s"], [25.0, 35.8, 2, "64% C 2s, 22% H 1s"], [25.5, 29.5, 2, "55% C 2s"], [279.7, 435.5, 12, "99% C 1s", "DFT's"]], "BEB_cross_section_Å²": {"10 eV": 0.61, "12 eV": 1.58, "15 eV": 4.02, "20 eV": 9.26, "30 eV": 16.6, "50 eV": 22.0, "70 eV": 22.8, "100 eV": 21.7, "200 eV": 16.7, "500 eV": 9.59, "1000 eV": 5.75}, "its_peak": {"eV": 68, "Å²": 22.8}, "BEB_rate_coefficient_for_Maxwellian_electrons_m³_per_s": {"kT = 2 eV": 9.1e-16, "kT = 3 eV": 6.1e-15, "kT = 5 eV": 3.5e-14, "kT = 10 eV": 1.7e-13}, "agreement": "Its first level, at 8.04 eV, is 1% above ωB97M-V's vertical ionisation energy. Its peak is 11% above that on Hartree–Fock's levels, and its rate at kT = 3 eV is 12% above theirs."}, "in_ωB97M-V": {"dipole_moment_D": 1.55, "mean_polarisability_Å³": 15.9}, "atoms_in_ωB97X-D3(BJ)_Å": "Se 0.000 0.000 0.000; C 1.045 0.183 2.596; C -0.155 0.712 1.813; C -0.228 2.234 1.832; H 0.992 0.513 3.646; H 1.989 0.561 2.170; H 1.082 -0.918 2.585; H -1.074 0.288 2.244; H -1.112 2.612 1.298; H -0.285 2.601 2.871; H 0.667 2.671 1.360; C -1.600 0.287 -2.285; C -1.594 0.762 -0.834; C -2.872 0.378 -0.098; H -1.690 -0.811 -2.337; H -0.678 0.579 -2.810; H -2.455 0.723 -2.827; H -1.469 1.856 -0.820; H -2.882 0.753 0.937; H -2.986 -0.717 -0.064; H -3.752 0.802 -0.613", "run_times": ["ωB97X-D3(BJ) relaxations of a neutral species, with its vibrations, and its single points in four functionals and with spin–orbit coupling, and its ions at that structure, its Hartree–Fock orbitals and its dipole in small fields, in PySCF (21 atoms): 996 s on 8 vCPUs (AMD EPYC).", "ωB97X-D3(BJ) single points of a neutral and its cation, with the neutral's Hartree–Fock orbitals and G0W0 levels, in PySCF (21 atoms): 171 s on 8 vCPUs (AMD EPYC)."]}